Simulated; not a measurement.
{"formula": "Ni3FeSe4", "space_group": "P-43m", "property": "Bader charges", "method": {"name": "r²SCAN, with Bader's analysis of the density", "program": "our DFT code", "known_error": "In our tests on over 100 crystals, our DFT code's and VASP's mean charges of an element differed by 0.01 e in the median, and by about 0.3 e at most, in perchlorates, where our DFT code's match a calculation with all the electrons."}, "notes": ["A Bader charge is not an oxidation state: in a salt it's usually smaller, and in an alloy it also counts how the atoms share the space.", "Our own script averages the atoms' charges, and gives any maximum of the density on a bond between two like atoms of a non-metal or metalloid to those atoms.", "Electrons between the atoms, as in an electride, count as an atom's unless the density has a maximum there.", "The remaining notes are on the crystal's structure and ground state.", "Without a U, r²SCAN can turn an insulating sulfide or selenide with moments into a metal, as r²SCAN did GaV₄S₈ in our tests, though most such metals had no gap in HSE06 either.", "r²SCAN can give a metal moments that are too large, or that the real one lacks, and can choose the wrong order."], "structure": {"cell": {"a": 5.376}, "sites": [["Ni", "3c", 0, 0.5, 0.5], ["Fe", "1b", 0.5, 0.5, 0.5], ["Se", "4e", 0.2481, 0.2481, 0.2481]], "relaxed_in": "r²SCAN", "starting_structure": "a calculated one from the Open Quantum Materials Database"}, "values": {"mean_charges_e": {"Ni": 0.4, "Fe": 0.76, "Se": -0.49}, "mean_basin_volumes_Å3": {"Ni": 13.3, "Fe": 11.0, "Se": 26.1}}, "ground_state": {"method": "r²SCAN", "program": "our DFT code", "energy_above_hull_meV_per_atom": 37, "magnetic_order": "ferrimagnetic"}, "run_times": {"this_property": ["Our DFT code, r²SCAN single point with Bader charges (8 atoms, 864 k-points, spin-polarised): 1.7 min on 4 vCPUs (AMD EPYC)."]}}